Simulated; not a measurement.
{"material": "HfO2 with Mg on 3.12% of the cation sites and compensating vacancies on 1.56% of the O sites, as a (001) film at +3% biaxial strain", "wanted": "its permittivity, stiffness and piezoelectric constants", "series": ["Fluorite oxides with 1 Mg on cation sites and 1 anion vacancy, in a cell of 32 formula units, as a (001) film at +3% strain: the host changes", "HfO2 with 1 X on cation sites and 1 anion vacancy, in a cell of 32 formula units, as a (001) film at +3% strain: the element X changes", "HfO2 with 1 Mg on cation sites and 1 anion vacancy, in a cell of 32 formula units, as a (001) film: the strain changes"], "method": "Plane-wave PAW DFT in our DFT code, at 0 K, in a neutral periodic cell of 32 formula units, Hf31MgO63, with a smooth cutoff centred at 570 eV (510 in HSE06). Structures were searched with the learned potential PET-MAD, and relaxed on the forces of r²SCAN+rVV10. The cations are in one fixed quasi-random arrangement. Vacancies and guest anions are on the lowest sites that a search of each stress-free phase found. The search for the tetragonal phase leans against forms in which Hf and Zr lose their eighth bond, so such a form can lie lower. The film is a bulk cell with no surfaces, whose plane is held at this strain from the same composition's stress-free polar phase (positive is tensile). It can stretch and shear out of that plane. The other phases are clamped to that plane, each in the lowest of the orientations that fit it best. One that wasn't found may last in an orientation that fits less well. Values in r²SCAN, PBEsol and LDA are each relaxed again in that functional, on its own lattice. Gaps are between the last filled and the first empty level on four k-points that include Γ, after a search for lower electronic states, and HSE06's are on the r²SCAN+rVV10 structures. Optical permittivities and Born charges are by perturbation theory, on k-points that our DFT code refines. The ions' harmonic response, the stiffness and the Berry phases are by finite differences on the k-point (¼, ¼, ¼).", "definitions": "Permittivities are relative and at fixed strain, stiffnesses are at fixed field, and piezoelectric constants are the proper ones. All are those of one domain, with no part from moving walls, hopping defects or a change of phase. Axes 1, 2 and 3 are x, y and z, which lie along or near each cell's a, b and c. In the polar phase a is the long axis, and c points along the polarisation as counted from the fluorite structure. The tetragonal phase has a cell like the fluorite's, and its fourfold axis is that of its largest shift, which is usually a. d33f is along the normal of the film, with the plane across it clamped. A mean is a third of the trace. Stiffnesses are the slopes of the stress in the strained state, and C13 is that of σ3. The effective polar frequency is that at which one vibration with all the Born charges' strength would give the ions' part of the permittivity. The shifts are means along axis 3, for a field or a strain along it, and linearity is tested only there. Coordinations are Hoppe's effective ones.", "known_errors": ["Mean errors of r²SCAN+rVV10 against measurements at room temperature, with marks that were set beforehand: monoclinic and polar fluorites' static permittivity, 17% on 4 values (mark 25%); bulk yttria-stabilised zirconia's static permittivity, 21% on 4 values (mark 20%) and 44% on 1 change with doping, which misses; doped tetragonal and cubic films' static permittivity, 41% on 6 values (mark 25%), which misses; yttria-stabilised zirconia's optical permittivity, 9% on 1 value (mark 10%).", "For HfO2 and its alloys alone, the sizes were off by these amounts: static permittivity −31 to +145% (8 values).", "For ZrO2 and its alloys alone, the sizes were off by these amounts: static permittivity −11 to +27% (6 values); optical permittivity +9% (1 value).", "Laboratories differ by up to about half on these permittivities. Stiffnesses, piezoelectric constants, strained films and uncompensated vacancies weren't checked against measurements.", "Against denser k-meshes, in one or two doped cells, the semilocal permittivities, stiffnesses and e33 moved by 0.2% at most, and the shears' e by under 2%, but the one k-point splits tetragonal HfO2's two equal principal values by up to 6%.", "In 16 polar cells VASP, along our DFT code's patterns of shifts, differed on average by 2.9% in the ions' part of ε33, 3.7% in e33 and 0.6% in C33.", "In 3 doped hafnias, the standard deviation between two or three quasi-random arrangements was 0 to 2% in the monoclinic phase's mean static permittivity, 1 to 5% in the polar one's, 18 to 39% in the tetragonal one's and 7 to 43% in e33.", "In 5 doped zirconias, the standard deviation between two or three quasi-random arrangements was 0 to 1% in the monoclinic phase's mean static permittivity, 1 to 10% in the polar one's, 2 to 7% in the tetragonal one's and 3 to 32% in e33."], "phases": {"polar orthorhombic (Pca2₁)": {"mean_static_permittivity": {"r²SCAN+rVV10": 24.7, "PBEsol": 26.5, "LDA": 24.3}, "static_permittivity_normal_to_the_film": {"r²SCAN+rVV10": 25.4, "PBEsol": 26.9, "LDA": 24.1}, "static_permittivity_11_22_33": {"r²SCAN+rVV10": [20.0, 28.7, 25.4], "PBEsol": [21.4, 31.2, 26.9], "LDA": [20.7, 28.1, 24.1]}, "mean_optical_permittivity": {"r²SCAN+rVV10": 4.63, "PBEsol": 5.03, "LDA": 5.06}, "e33_C_per_m2": {"r²SCAN+rVV10": -2.37, "PBEsol": -2.35, "LDA": -2.23}, "e31_C_per_m2": {"r²SCAN+rVV10": -3.96, "PBEsol": -3.97, "LDA": -3.01}, "e32_C_per_m2": {"r²SCAN+rVV10": -2.18, "PBEsol": -2.21, "LDA": -1.9}, "e15_C_per_m2": {"r²SCAN+rVV10": -0.78, "PBEsol": -0.8, "LDA": -0.62}, "e24_C_per_m2": {"r²SCAN+rVV10": 0.26, "PBEsol": 0.29, "LDA": 0.4}, "d33f_pm_per_V": {"r²SCAN+rVV10": -7.38, "PBEsol": -7.87, "LDA": -6.66}, "C11_C22_C33_GPa": {"r²SCAN+rVV10": [155, 348, 344], "PBEsol": [149, 329, 327], "LDA": [237, 357, 343]}, "C23_C13_C12_GPa": {"r²SCAN+rVV10": [96, 38, 25], "PBEsol": [93, 40, 25], "LDA": [105, 72, 61]}, "C44_C55_C66_GPa": {"r²SCAN+rVV10": [81, 49, 92], "PBEsol": [75, 43, 86], "LDA": [82, 64, 100]}, "gap_eV": {"r²SCAN+rVV10": 4.18, "PBEsol": 3.79, "LDA": 3.68, "HSE06": 5.38}, "lattice_constants_A": {"r²SCAN+rVV10": [5.379, 5.166, 4.978], "PBEsol": [5.377, 5.166, 4.974], "LDA": [5.329, 5.124, 4.919]}, "no_value": {"r²SCAN": "It relaxed to a structure nearer to the monoclinic phase. It ended 0.08 Å rms from the pure monoclinic phase, with 0 atoms over 0.7 Å from its sites, and 9% of the way to the tetragonal phase."}, "what_explains_them_in_r²SCAN+rVV10": {"angles_deg": [90.0, 89.6, 90.0], "volume_per_cation_site_A3": 34.59, "density_g_per_cm3": 9.851, "by_element": {"Mg": {"coordination": 5.0, "bond_A": 2.083, "bader_charge_e": 1.76, "mean_born_charge_e": 2.23, "shift_against_O_pm_per_MV_per_cm": 0.97, "shift_against_O_pm_per_percent_of_strain": -2.44}, "Hf": {"coordination": 6.4, "bond_A": 2.139, "bader_charge_e": 2.73, "mean_born_charge_e": 5.16, "shift_against_O_pm_per_MV_per_cm": 0.92, "shift_against_O_pm_per_percent_of_strain": -1.54}, "O": {"coordination": 3.3, "bond_A": 2.139, "bader_charge_e": -1.37, "mean_born_charge_e": -2.57}}, "mean_stress_in_the_plane_GPa": 11.3, "anions'_mean_polar_shift_A": 0.231, "vacancies'_and_guest_anions'_sites": [{"what": "anion vacancy", "bonded_sites": ["Hf", "Hf", "Mg"], "nearest_dopant_A": 2.1}], "effective_polar_frequency_per_cm": 271, "ions'_part_of_the_permittivity_33": {"linear": 20.9, "between fields of ±1 MV/cm": 20.9}, "with_the_ions_clamped": {"e33_C_per_m2": 0.5, "C33_GPa": 417}, "ions'_part_of_e33_C_per_m2": {"linear": -2.87, "between strains of ±0.5%": -2.88}}}, "tetragonal (P4₂/nmc)": {"not_found": "It relaxed to a structure nearer to the monoclinic phase. It ended 0.08 Å rms from the pure monoclinic phase, with 0 atoms over 0.7 Å from its sites, and 8% of the way to the tetragonal phase."}, "monoclinic (P2₁/c)": {"orientation": "It has its long axis (when stress-free) in the film's plane and its twofold axis in the film's plane.", "mean_static_permittivity": {"r²SCAN+rVV10": 17.4, "r²SCAN": 17.9, "PBEsol": 18.4, "LDA": 17.5}, "static_permittivity_normal_to_the_film": {"r²SCAN+rVV10": 19.1, "r²SCAN": 19.5, "PBEsol": 20.2, "LDA": 19.3}, "static_permittivity's_principal_values": {"r²SCAN+rVV10": [14.9, 18.2, 19.2], "r²SCAN": [15.4, 18.7, 19.7], "PBEsol": [15.8, 19.1, 20.3], "LDA": [14.9, 18.2, 19.4]}, "mean_optical_permittivity": {"r²SCAN+rVV10": 4.49, "r²SCAN": 4.47, "PBEsol": 4.86, "LDA": 4.88}, "gap_eV": {"r²SCAN+rVV10": 4.48, "r²SCAN": 4.57, "PBEsol": 4.01, "LDA": 3.95, "HSE06": 5.64}, "lattice_constants_A": {"r²SCAN+rVV10": [5.379, 5.166, 5.077], "r²SCAN": [5.396, 5.178, 5.091], "PBEsol": [5.377, 5.166, 5.077], "LDA": [5.329, 5.124, 5.032]}, "what_explains_them_in_r²SCAN+rVV10": {"angles_deg": [89.8, 99.7, 90.0], "volume_per_cation_site_A3": 34.77, "density_g_per_cm3": 9.8, "by_element": {"Mg": {"coordination": 5.7, "bond_A": 2.126, "bader_charge_e": 1.77, "mean_born_charge_e": 2.27, "shift_against_O_pm_per_MV_per_cm": 0.47}, "Hf": {"coordination": 6.6, "bond_A": 2.127, "bader_charge_e": 2.72, "mean_born_charge_e": 5.09, "shift_against_O_pm_per_MV_per_cm": 0.57}, "O": {"coordination": 3.4, "bond_A": 2.13, "bader_charge_e": -1.37, "mean_born_charge_e": -2.54}}, "mean_stress_in_the_plane_GPa": 4.0, "vacancies'_and_guest_anions'_sites": [{"what": "anion vacancy", "bonded_sites": ["Hf", "Hf", "Mg"], "nearest_dopant_A": 2.1}], "effective_polar_frequency_per_cm": 336, "ions'_part_of_the_permittivity_33": {"linear": 14.5, "between fields of ±1 MV/cm": 14.5}}}}, "changes": {"from": "HfO2 with Mg on 3.12% of the cation sites and compensating vacancies on 1.56% of the O sites, as a (001) film at 0% biaxial strain", "the polar phase's static permittivity normal to the film": {"r²SCAN+rVV10": 3.8, "PBEsol": 4.4, "LDA": 2.8, "methods_agree_on_the_sign": "yes"}, "the polar phase's e33, in C/m²": {"r²SCAN+rVV10": -1.12, "PBEsol": -1.15, "LDA": -0.9, "methods_agree_on_the_sign": "yes"}, "the polar phase's d33 with its plane clamped, in pm/V": {"r²SCAN+rVV10": -4.28, "PBEsol": -4.76, "LDA": -3.34, "methods_agree_on_the_sign": "yes"}}, "r²SCAN+rVV10_structure_of_the_polar_phase": {"cell_A": [[10.759, 0.0, 0.0], [0.0, 10.331, 0.0], [0.062, -0.007, 9.957]], "fractional_positions": {"Mg": "0.9613 0.9734 0.9784", "Hf": "0.9850 0.9943 0.5004; 0.0141 0.7613 0.7537; 0.0150 0.7594 0.2475; 0.9817 0.4938 0.9947; 0.9818 0.4995 0.5054; 0.0152 0.2556 0.7524; 0.0123 0.2687 0.2701; 0.7675 0.9938 0.7479; 0.7730 0.9936 0.2437; 0.7351 0.7575 0.0023; 0.7348 0.7592 0.4986; 0.7640 0.4914 0.7513; 0.7672 0.4940 0.2495; 0.7368 0.2512 0.9996; 0.7324 0.2546 0.4994; 0.4842 0.9907 0.0019; 0.4828 0.9912 0.5023; 0.5171 0.7574 0.7499; 0.5162 0.7582 0.2529; 0.4894 0.4973 0.9978; 0.4845 0.4933 0.4983; 0.5169 0.2572 0.7496; 0.5183 0.2552 0.2504; 0.2607 0.9900 0.7578; 0.2645 0.9900 0.2546; 0.2323 0.7563 0.0008; 0.2320 0.7562 0.5013; 0.2656 0.4966 0.7483; 0.2667 0.4919 0.2487; 0.2547 0.2614 0.9918; 0.2368 0.2555 0.5021", "O": "0.8535 0.8520 0.8675; 0.8912 0.8599 0.6226; 0.8607 0.8629 0.3748; 0.8850 0.8483 0.1235; 0.9308 0.5914 0.8224; 0.8159 0.5942 0.5749; 0.9309 0.5942 0.3267; 0.8160 0.5885 0.0718; 0.8599 0.3581 0.8781; 0.8912 0.3615 0.6284; 0.8615 0.3594 0.3786; 0.9013 0.3590 0.1288; 0.9277 0.0941 0.8144; 0.8164 0.0921 0.5689; 0.9355 0.0952 0.3226; 0.8297 0.0968 0.0747; 0.6073 0.8899 0.8783; 0.6403 0.8888 0.6274; 0.6084 0.8881 0.3793; 0.6406 0.8919 0.1278; 0.6788 0.6533 0.8259; 0.5675 0.6566 0.5727; 0.6821 0.6560 0.3233; 0.5685 0.6575 0.0767; 0.6114 0.3897 0.8761; 0.6408 0.3887 0.6262; 0.6103 0.3893 0.3764; 0.6480 0.3854 0.1271; 0.6788 0.1550 0.8245; 0.5680 0.1548 0.5748; 0.6833 0.1559 0.3224; 0.5691 0.1535 0.0751; 0.3587 0.8612 0.8806; 0.3890 0.8607 0.6309; 0.3599 0.8582 0.3802; 0.3936 0.8608 0.1298; 0.4311 0.5960 0.8244; 0.3185 0.5934 0.5736; 0.4308 0.5910 0.3217; 0.3164 0.5875 0.0717; 0.3666 0.3640 0.8704; 0.3924 0.3592 0.6230; 0.3589 0.3582 0.3729; 0.3998 0.3603 0.1215; 0.4253 0.0999 0.8324; 0.3164 0.0938 0.5807; 0.4309 0.0933 0.3276; 0.3093 0.0936 0.0792; 0.1091 0.8853 0.8822; 0.1389 0.8913 0.6298; 0.1091 0.8879 0.3807; 0.1483 0.8781 0.1367; 0.1795 0.6555 0.8240; 0.0686 0.6575 0.5778; 0.1827 0.6533 0.3271; 0.0705 0.6457 0.0790; 0.1145 0.3895 0.8835; 0.1439 0.3874 0.6310; 0.1100 0.3964 0.3830; 0.1485 0.3521 0.1349; 0.1750 0.1533 0.8385; 0.0679 0.1591 0.5745; 0.1765 0.1538 0.3264"}}, "run_times": ["one phase's search with PET-MAD, and its r²SCAN+rVV10 relaxations in our DFT code, 3 runs (95 atoms): 520 to 894 s each on 4 vCPUs (AMD EPYC).", "one phase's search with PET-MAD, and its r²SCAN+rVV10 relaxations in our DFT code, 3 runs (95 atoms): 533 to 1,106 s each on 8 vCPUs (AMD EPYC).", "one phase's r²SCAN+rVV10 relaxations in our DFT code as a clamped film, with starts and steps from PET-MAD, 3 runs (95 atoms): 201 to 448 s each on 8 vCPUs (AMD EPYC, Intel Xeon).", "r²SCAN+rVV10 relaxations and responses to fields and strains, for 2 phases, in our DFT code (95 atoms): 2,450 s on 16 vCPUs (AMD EPYC).", "the phases relaxed again in r²SCAN, in our DFT code, with steps from PET-MAD (95 atoms): 246 s on 8 vCPUs (AMD EPYC).", "r²SCAN relaxations and responses to fields and strains, for 1 phase, in our DFT code (95 atoms): 384 s on 16 vCPUs (AMD EPYC).", "the phases relaxed again in PBEsol, in our DFT code, with steps from PET-MAD (95 atoms): 384 s on 8 vCPUs (Intel Xeon).", "PBEsol relaxations and responses to fields and strains, for 2 phases, in our DFT code (95 atoms): 1,727 s on 16 vCPUs (Intel Xeon).", "the phases relaxed again in LDA, in our DFT code, with steps from PET-MAD (95 atoms): 399 s on 8 vCPUs (Intel Xeon).", "LDA relaxations and responses to fields and strains, for 2 phases, in our DFT code (95 atoms): 4,506 s on 16 vCPUs (Intel Xeon).", "HSE06 single points in our DFT code, with a search for lower electronic states (95 atoms): 1,650 s on 16 vCPUs (Intel Xeon)."]}